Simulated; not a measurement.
{"formula": "SrCaP2", "space_group": "P-62m", "property": "Seebeck coefficient against doping and temperature", "of": {"carriers": "electrons"}, "method": {"name": "Boltzmann equation at a constant relaxation time, on HSE06's bands with spin–orbit coupling, as our own script fitted them to its levels and r²SCAN's", "program": "The DFT code and BoltzTraP2 26.3.1", "known_error": "In our tests on 16 doped crystals with gaps under 1 eV in r²SCAN, it missed 66 measured coefficients by 20 μV/K in the median, and nine in ten by under 70."}, "notes": ["BoltzTraP2 interpolated the bands from 184 k-points that symmetry leaves distinct, and misses further points near the edges by about 1 meV.", "Each mass is that of one parabolic band with as many electrons and the same conductivity or Seebeck coefficient. Those are of the electrons alone, and count the undoped crystal's own among them.", "While one sign of carrier conducts, the coefficient depends on how the relaxation time changes with energy, and not on its length. The second set of values has scattering in proportion to the density of states, which in doped crystals missed measurements by more, nearly always falling short, and sometimes had the wrong sign.", "The highest power factor is sought among the dopings of 10¹⁷ to 10²¹ per cm³ that give the coefficient the carriers' own sign, and leave the Fermi level within 0.5 eV of the gap.", "Doping only moves the Fermi level in the static crystal's bands, which is crude at 10²¹ per cm³. Phonon drag and polarons are left out, and whether the crystal can be so doped or so heated isn't calculated."], "caution": "Some of these results are doubtful; see the notes after them.", "structure": {"cell": {"a": 7.794, "c": 5.924}, "sites": [["Sr", "3f", 0.3618, 0, 0], ["Ca", "3g", 0.6927, 0, 0.5], ["P", "2e", 0, 0, 0.194], ["P", "4h", "1/3", "2/3", 0.3093]], "relaxed_in": "r²SCAN+rVV10", "starting_structure": "a calculated one, made by putting other elements into a structure from the Materials Project or the Crystallography Open Database and relaxing it with the learned potential PET-OMat"}, "values": {"net_doping_per_cm3": [1e+18, 1e+19, 1e+20, 1e+21], "seebeck_coefficient_microvolt_per_K": {"300 K": [-447, -257, -134, -75], "600 K": [-626, -431, -260, -123], "900 K": [-701, -518, -328, -157]}, "seebeck_coefficient_with_scattering_by_density_of_states_microvolt_per_K": {"300 K": [-374, -185, -35, -35], "600 K": [-488, -292, -116, -43], "900 K": [-554, -376, -190, -69]}, "seebeck_coefficient_by_axis_microvolt_per_K": {"a": {"300 K": [-426, -235, -91, -106], "600 K": [-587, -393, -231, -153], "900 K": [-651, -519, -336, -194]}, "c": {"300 K": [-451, -262, -141, -72], "600 K": [-632, -437, -264, -120], "900 K": [-708, -518, -327, -152]}}, "conductivity_over_relaxation_time_1e18_per_ohm_m_s": {"300 K": [0.075, 0.74, 6.7, 53], "600 K": [0.062, 0.61, 5.8, 49], "900 K": [0.053, 0.52, 5.1, 45]}, "conductivity_over_relaxation_time_by_axis_1e18_per_ohm_m_s": {"a": {"300 K": [0.019, 0.19, 1.4, 6.3], "600 K": [0.012, 0.12, 0.99, 7.2], "900 K": [0.0096, 0.091, 0.86, 7.6]}, "c": {"300 K": [0.19, 1.8, 17, 150], "600 K": [0.16, 1.6, 15, 130], "900 K": [0.14, 1.4, 14, 120]}}, "undoped_seebeck_coefficient_microvolt_per_K": {"600 K": -212, "900 K": -154}, "undoped_seebeck_coefficient_with_scattering_by_density_of_states_microvolt_per_K": {"600 K": -130, "900 K": 46}, "undoped_seebeck_coefficient_by_axis_microvolt_per_K": {"a": {"600 K": 579, "900 K": 446}, "c": {"600 K": -554, "900 K": -414}}, "undoped_conductivity_over_relaxation_time_1e18_per_ohm_m_s": {"600 K": 0.00012, "900 K": 0.0096}, "undoped_conductivity_over_relaxation_time_by_axis_1e18_per_ohm_m_s": {"a": {"600 K": 5.5e-05, "900 K": 0.0044}, "c": {"600 K": 0.00025, "900 K": 0.02}}, "undoped_carriers_of_each_sign_per_cm3": {"600 K": 1100000000000000.0, "900 K": 1e+17}, "fermi_level_above_the_conduction_band_bottom_eV": {"300 K": [-0.07, 0.0, 0.1, 0.23], "600 K": [-0.21, -0.09, 0.04, 0.22], "900 K": [-0.4, -0.22, -0.04, 0.19]}, "conductivity_mass_in_electron_masses": {"300 K": [0.38, 0.38, 0.42, 0.53], "600 K": [0.46, 0.46, 0.48, 0.58], "900 K": [0.54, 0.54, 0.56, 0.63]}, "seebeck_mass_in_electron_masses": {"300 K": [0.7, 0.72, 1.1, 2.6], "600 K": [1.4, 1.4, 1.7, 2.3], "900 K": [1.9, 1.9, 2.0, 2.2]}, "highest_power_factor_over_relaxation_time_1e10_W_per_m_K2_s": {"300 K": 35, "600 K": 76, "900 K": 110}, "doping_at_that_power_factor_per_cm3": {"300 K": 6e+20, "600 K": 8e+20, "900 K": 1e+21}, "seebeck_coefficient_at_that_power_factor_microvolt_per_K": {"300 K": -104, "600 K": -140, "900 K": -160}, "gap_of_these_bands_eV": 1.11}, "ground_state": {"method": "r²SCAN+rVV10", "program": "dft", "energy_above_hull_meV_per_atom": 0, "magnetic_order": "none"}, "notes_on_the_results": {"notes": ["The bands are r²SCAN's, corrected by a fit to HSE06's own levels at 36 k-points. Near the edges the fit misses a point that is left out of it by about 5 meV, on average.", "The bands have a gap of 1.11 eV, against a gap of 0.73 eV in r²SCAN with spin–orbit coupling.", "Within 0.3 eV of their bottom, the conduction bands have minima at A (one valley), at A (one valley, 0.15 eV higher) and at M (3 valleys, 0.20 eV higher). Valleys with a barrier of under 15 meV between them count as one.", "The undoped crystal's own electrons and holes change the coefficient by 10 μV/K or more up to 10¹⁸ per cm³ at 900 K, and the second set's often at heavier doping and lower temperature too. Those values hang on the gap, and on giving electrons and holes the same relaxation time.", "The undoped values hang on the gap, and the coefficient above all on the assumption that electrons and holes have the same relaxation time. At 900 K the two sets disagree even in its sign, so the bands alone don't settle it. At 600 K they hold only for a perfect crystal, since a real one's defects can outnumber so few carriers. At 600 K the coefficient can be tens of μV/K off, since the sums count no state over 18 kT from the Fermi level. At 300 K the gap is too wide for the sums to give them.", "The values without an axis are for grains of all orientations side by side. It can conduct under 5% as well in the plane of a and b as it does at best, so the coefficient there is of little use, and a few carriers of the other sign can set it.", "The remaining notes are on the crystal's structure and ground state.", "At its size, the gap in r²SCAN+rVV10 is typically 20 to 40% too narrow, by our tests, and can be under half the real one."]}, "run_times": {"this_property": ["r²SCAN single point, 2 runs (12 atoms): 8 s (36 k-points) and 18 s (175 k-points) on 4 vCPUs (AMD EPYC).", "r²SCAN single point with band energies (12 atoms, 96 k-points, bands at 65 k-points): 12 s on 16 vCPUs (AMD EPYC).", "r²SCAN single point with band energies, 2 runs (12 atoms, 96 k-points): 12 s (bands at 6 k-points) and 19 s (bands at 22 k-points) on 4 vCPUs (AMD EPYC).", "r²SCAN+SOC single point with band energies, 6 runs (12 atoms, 80 k-points): from 10 s (bands at 6 k-points) to 59 s (bands at 92 k-points) on 16 vCPUs (AMD EPYC), summing to 2.8 min.", "Gaussian-process model of a hybrid's correction to the bands, 3 runs: 2 s each on 4 vCPUs (AMD EPYC), summing to 6 s.", "HSE06+SOC single point with band energies, 2 runs (12 atoms, 3×3×3 k-mesh, light settings): 4.1 min (bands at 12 k-points) and 6.6 min (bands at 18 k-points) on 16 vCPUs (AMD EPYC).", "BoltzTraP2, band interpolation and Boltzmann transport (12 atoms, 18 bands, 184 irreducible k-points): 4 s on 4 vCPUs (AMD EPYC).", "BoltzTraP2, band interpolation and search for valleys (12 atoms, 18 bands, 184 irreducible k-points): 2 s on 4 vCPUs (AMD EPYC).", "Together these used 3.7 vCPU-hours."]}}